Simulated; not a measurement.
{"material": "amorphous SiO₂/largely crystalline HfO₂ with an oxide layer of 50% Nb and 50% Ta", "family": "dipole layers between amorphous silica and largely crystalline hafnia", "design": {"dopant": "Nb", "codopant": "Ta", "share": 50}, "added_cations_1e14_per_cm2": {"Nb": 3.63, "Ta": 3.63}, "method": "Learned potentials made this structure. NEP89 quenched the two films, and PET-MAD relaxed them, and then, with every mass set to 25 u, melted the middle of the stack at 5000 K, held it at 3200 K for 4.5 ps, cooled it to 1400 K in 9 ps and then to 100 K, and relaxed it. r²SCAN at 500 eV (PAW, Γ point, dipole correction) then relaxed it for up to 12 steps, towards 0.12 eV/Å. Atoms tagged 0 stayed where the potentials put them, and those tagged 2 moved as one body. The undoped stacks' and crystalline oxides' values were calculated beforehand in the DFT code, with the same PAW files. A threshold shift is the vacuum step of a blank, which is the same stack with a layer of HfO₂, less this stack's.", "check_against_measurements": "This method missed its check: for six elements, differences between mean shifts were 0.32 V off, where 0.25 was allowed and predicting no change gives 0.44. That supports a large change's direction, and not its size. The other quantities are unchecked. No measured shift was compared for Nb.", "limits": "There is no silicon channel, gate metal or fixed charge, and the layer was put at the interface by hand. The potentials have no explicit long-range electrostatics. PET-MAD's energies favour large dipoles more than r²SCAN's do, so it probably exaggerates differences between layers. The slab's free faces can set its gap. The melt's height is fixed by an assumed volume for each oxide, which the added thickness mostly repeats.", "note": "This is one small glass. Its step scatters from glass to glass by 0.6 to 1.2 V, depending on the layer, so only the mean of many is a prediction. A state's shares are as the DFT code divides it among the atoms, and another division would give other shares.", "zero_of_the_shifts": "The blank only adds HfO₂ to HfO₂, which should shift nothing, yet its vacuum step lies 0.26 ± 0.05 V from that of the stack with no layer, for an unknown cause. So the zero of these shifts is unsure by about that much, and those from the blank were mostly more negative than the measured ones. This layer's mean shift is negative from the blank and positive from the stack with no layer, so the calculation doesn't show which way it moves a threshold.", "threshold_shift_of_all_cells_V": {"mean": -0.201, "standard_error": 0.067, "cells": 128, "mean_from_the_stack_with_no_layer": 0.063}, "r2SCAN": {"vacuum_step_hafnia_less_silica_eV": -0.35, "slab_gap_eV": 2.98, "highest_filled_state_shares": {"O": 0.96, "Si": 0.0, "Hf": 0.04, "Ta": 0.0, "Nb": 0.0}, "lowest_empty_state_shares": {"O": 0.32, "Si": 0.02, "Hf": 0.0, "Ta": 0.03, "Nb": 0.63}, "threshold_shift_V": -1.272, "largest_force_left_eV_per_angstrom": 0.095, "dopants": {"Nb": {"effective_coordination_number": 4.31, "oxygen_bond_angstrom": 1.892, "share_of_its_oxygens_on_Si": 0.28, "share_of_its_oxygens_on_Hf": 0.39}, "Ta": {"effective_coordination_number": 4.42, "oxygen_bond_angstrom": 1.889, "share_of_its_oxygens_on_Si": 0.11, "share_of_its_oxygens_on_Hf": 0.44}}, "Si_O_Si_bridges": 44, "oxygens_on_one_Si": 8, "O_O_bonds": 0}, "structure_from_the_learned_potentials": {"cell_angstrom": [10.5, 10.5, 30.0], "elements": "O Si O Si O O O Si Si Si Si O O O O O O O Si O O O O O O O O Si Si O O O Si Si Si Si O O O O O Si O Si Si O O Si O O O Si Si Si O O Si O O O O O O O O O O Si Si O O Si O O O O Hf O Hf O Hf O O O O O O O Hf O O O O Hf O Hf Hf Hf Hf Hf O O O O O O O O Hf Hf O O O O O O O O Hf Hf O O Hf O Hf O O Hf O Hf O Hf O O Hf O Hf O Hf Hf O Hf O O O Ta Nb O Nb Nb O O O O O O O O Ta O O Ta O O O O O O O O Ta Nb", "tags": "1110001101110111100011001101110100101100111100011110000000010000010000011221121111111212211212212211222212111121112221121222222221121121221211221111111111111111111111111111", "positions_angstrom": [[8.042, 6.427, 12.309], [3.544, 2.186, 12.246], [6.605, 2.508, 10.082], [8.991, 2.382, 6.491], [5.299, 9.043, 7.39], [9.316, 6.219, 5.405], [4.64, 4.651, 17.088], [9.304, 1.653, 11.237], [4.609, 7.704, 7.973], [2.307, 5.165, 12.447], [6.57, 2.624, 11.711], [1.691, 10.127, 10.015], [9.418, 9.768, 7.752], [2.786, 1.145, 13.324], [7.172, 5.419, 9.989], [2.968, 6.409, 11.624], [4.243, 5.157, 9.77], [3.86, 3.095, 8.278], [1.38, 1.75, 6.85], [6.755, 5.609, 5.398], [0.777, 5.008, 11.907], [4.433, 7.711, 9.596], [10.026, 8.776, 5.404], [5.055, 3.831, 6.139], [6.573, 4.176, 12.222], [8.722, 0.954, 9.91], [8.08, 2.36, 7.845], [4.267, 6.51, 10.673], [0.328, 4.417, 10.453], [6.743, 3.243, 15.883], [10.437, 7.407, 7.603], [8.006, 1.969, 12.2], [5.292, 5.45, 6.071], [2.692, 6.386, 6.422], [2.62, 0.826, 9.518], [8.342, 5.941, 9.031], [5.531, 6.534, 11.667], [9.763, 5.417, 9.73], [0.071, 2.704, 6.763], [8.96, 0.892, 5.786], [1.748, 4.209, 9.668], [2.666, 9.59, 17.21], [10.099, 2.998, 10.815], [0.526, 9.703, 11.012], [9.948, 10.167, 6.254], [8.339, 5.241, 7.59], [8.464, 3.611, 5.572], [7.484, 1.556, 9.087], [10.298, 0.48, 11.773], [1.292, 9.028, 12.273], [5.18, 1.996, 12.282], [4.161, 2.634, 6.756], [5.199, 0.071, 7.905], [8.218, 5.172, 5.971], [0.951, 0.298, 6.252], [2.693, 2.35, 6.084], [10.4, 7.28, 5.972], [2.547, 5.174, 7.515], [3.906, 0.121, 8.883], [10.122, 8.709, 10.113], [8.208, 7.57, 8.872], [5.4, 6.366, 7.438], [3.919, 6.022, 5.388], [6.625, 0.3, 8.613], [1.715, 1.569, 8.413], [3.027, 1.732, 10.779], [4.995, 1.237, 6.779], [9.597, 8.398, 8.602], [3.162, 4.442, 8.843], [3.12, 7.67, 7.316], [1.366, 6.71, 5.57], [6.853, 5.63, 11.552], [10.208, 0.34, 17.092], [1.791, 9.735, 24.608], [1.792, 6.238, 24.612], [6.502, 9.422, 18.271], [2.075, 4.305, 20.571], [1.79, 2.735, 24.608], [4.897, 9.144, 19.549], [9.342, 8.499, 17.35], [2.152, 0.936, 20.744], [6.259, 4.25, 18.881], [0.277, 9.646, 14.721], [5.888, 6.092, 20.739], [2.72, 2.805, 17.488], [4.196, 4.488, 22.599], [4.072, 3.174, 14.688], [9.446, 4.493, 22.597], [2.942, 7.986, 24.184], [0.702, 9.723, 20.94], [8.829, 0.527, 19.554], [9.45, 7.985, 22.599], [2.823, 8.149, 16.463], [2.939, 0.986, 24.181], [6.717, 0.988, 22.795], [4.599, 2.916, 18.526], [0.356, 9.736, 23.079], [5.607, 6.237, 23.083], [1.921, 8.076, 20.438], [5.024, 5.93, 18.838], [9.443, 0.992, 22.596], [1.471, 4.488, 22.794], [9.482, 9.74, 24.547], [9.48, 2.74, 24.548], [3.261, 9.783, 20.566], [9.484, 6.237, 24.554], [5.294, 7.238, 17.269], [6.045, 9.929, 20.961], [10.027, 6.005, 18.577], [7.231, 4.512, 20.638], [6.721, 4.489, 22.793], [1.425, 3.099, 15.168], [8.69, 5.584, 19.908], [7.723, 0.372, 16.12], [4.192, 0.987, 22.598], [7.043, 6.237, 24.611], [4.233, 9.738, 24.556], [9.122, 2.97, 17.651], [7.119, 1.156, 20.527], [8.188, 0.988, 24.18], [3.577, 4.731, 19.364], [4.233, 6.235, 24.552], [8.192, 7.986, 24.183], [1.476, 7.987, 22.792], [2.939, 4.485, 24.182], [7.04, 2.739, 24.61], [6.723, 7.986, 22.794], [5.603, 2.738, 23.082], [7.042, 9.736, 24.609], [10.241, 9.747, 18.882], [0.837, 5.551, 16.828], [5.604, 9.736, 23.083], [5.954, 2.764, 21.033], [3.313, 2.385, 20.073], [0.354, 2.738, 23.079], [1.564, 6.182, 21.016], [8.19, 4.488, 24.182], [1.468, 0.987, 22.792], [10.003, 2.448, 19.361], [0.356, 6.238, 23.083], [8.442, 2.811, 20.541], [5.323, 4.56, 15.297], [4.198, 7.993, 22.601], [4.23, 2.737, 24.551], [4.791, 1.681, 16.718], [8.336, 4.04, 16.37], [6.076, 0.219, 17.021], [9.538, 3.99, 14.941], [2.934, 2.165, 15.834], [1.953, 9.891, 13.827], [0.839, 2.677, 21.064], [8.58, 5.699, 17.19], [7.26, 5.546, 14.972], [4.058, 10.042, 17.92], [2.414, 0.198, 15.986], [2.177, 5.51, 14.022], [3.129, 3.763, 12.298], [0.124, 7.704, 19.46], [9.285, 9.717, 15.971], [0.565, 4.325, 19.214], [5.45, 9.514, 15.609], [0.746, 4.915, 15.151], [8.145, 8.467, 14.689], [6.041, 1.39, 18.812], [0.931, 1.041, 19.166], [3.302, 8.784, 14.081], [4.81, 6.412, 14.592], [3.772, 7.481, 19.561], [10.183, 6.46, 14.414], [1.687, 9.222, 18.406], [4.527, 7.876, 15.683], [8.402, 6.745, 14.154]]}, "structure_after_r2SCAN": {"cell_angstrom": [10.5, 10.5, 30.0], "elements": "O Si O Si O O O Si Si Si Si O O O O O O O Si O O O O O O O O Si Si O O O Si Si Si Si O O O O O Si O Si Si O O Si O O O Si Si Si O O Si O O O O O O O O O O Si Si O O Si O O O O Hf O Hf O Hf O O O O O O O Hf O O O O Hf O Hf Hf Hf Hf Hf O O O O O O O O Hf Hf O O O O O O O O Hf Hf O O Hf O Hf O O Hf O Hf O Hf O O Hf O Hf O Hf Hf O Hf O O O Ta Nb O Nb Nb O O O O O O O O Ta O O Ta O O O O O O O O Ta Nb", "tags": "1110001101110111100011001101110100101100111100011110000000010000010000011221121111111212211212212211222212111121112221121222222221121121221211221111111111111111111111111111", "positions_angstrom": [[8.063, 6.484, 12.314], [3.591, 2.208, 12.228], [6.642, 2.521, 10.082], [8.991, 2.382, 6.491], [5.299, 9.043, 7.39], [9.316, 6.219, 5.405], [4.872, 4.744, 17.184], [9.332, 1.643, 11.229], [4.609, 7.704, 7.973], [2.347, 5.177, 12.447], [6.619, 2.643, 11.712], [1.708, 10.138, 10.024], [9.418, 9.768, 7.752], [2.865, 1.18, 13.305], [7.176, 5.433, 9.995], [2.968, 6.417, 11.584], [4.255, 5.161, 9.748], [3.86, 3.095, 8.278], [1.38, 1.75, 6.85], [6.755, 5.609, 5.398], [0.814, 4.995, 11.915], [4.452, 7.713, 9.593], [10.026, 8.776, 5.404], [5.055, 3.831, 6.139], [6.659, 4.191, 12.226], [8.742, 0.954, 9.899], [8.08, 2.36, 7.845], [4.284, 6.506, 10.664], [0.34, 4.42, 10.463], [6.95, 3.328, 16.001], [10.437, 7.407, 7.603], [8.036, 1.956, 12.195], [5.292, 5.45, 6.071], [2.692, 6.386, 6.422], [2.627, 0.837, 9.524], [8.342, 5.941, 9.031], [5.536, 6.514, 11.668], [9.768, 5.416, 9.734], [0.071, 2.704, 6.763], [8.96, 0.892, 5.786], [1.75, 4.209, 9.661], [2.906, 9.685, 17.287], [10.119, 2.994, 10.809], [0.572, 9.69, 11.043], [9.948, 10.167, 6.254], [8.339, 5.241, 7.59], [8.464, 3.611, 5.572], [7.496, 1.551, 9.089], [10.311, 0.467, 11.767], [1.376, 9.073, 12.309], [5.225, 2.022, 12.263], [4.161, 2.634, 6.756], [5.199, 0.071, 7.905], [8.218, 5.172, 5.971], [0.951, 0.298, 6.252], [2.693, 2.35, 6.084], [10.4, 7.28, 5.972], [2.547, 5.174, 7.515], [3.906, 0.121, 8.883], [10.166, 8.7, 10.11], [8.208, 7.57, 8.872], [5.4, 6.366, 7.438], [3.919, 6.022, 5.388], [6.625, 0.3, 8.613], [1.715, 1.569, 8.413], [3.061, 1.763, 10.758], [4.995, 1.237, 6.779], [9.597, 8.398, 8.602], [3.162, 4.442, 8.843], [3.12, 7.67, 7.316], [1.366, 6.71, 5.57], [6.893, 5.66, 11.569], [10.456, 0.378, 17.168], [2.008, 9.834, 24.706], [2.009, 6.336, 24.71], [6.739, 9.503, 18.357], [2.312, 4.404, 20.672], [2.007, 2.834, 24.706], [5.132, 9.225, 19.652], [9.525, 8.55, 17.481], [2.367, 1.025, 20.841], [6.509, 4.338, 18.977], [0.512, 9.638, 14.841], [6.138, 6.206, 20.818], [2.955, 2.901, 17.618], [4.414, 4.587, 22.697], [4.286, 3.243, 14.778], [9.663, 4.592, 22.696], [3.159, 8.085, 24.282], [0.946, 9.823, 21.032], [9.064, 0.618, 19.664], [9.667, 8.084, 22.697], [3.046, 8.232, 16.558], [3.156, 1.085, 24.279], [6.934, 1.087, 22.893], [4.845, 2.997, 18.652], [0.573, 9.834, 23.177], [5.824, 6.336, 23.181], [2.171, 8.167, 20.539], [5.26, 6.019, 18.926], [9.66, 1.091, 22.694], [1.688, 4.587, 22.892], [9.7, 9.838, 24.645], [9.698, 2.839, 24.646], [3.508, 9.885, 20.647], [9.701, 6.336, 24.652], [5.515, 7.349, 17.363], [6.287, 10.015, 21.054], [10.255, 6.102, 18.658], [7.466, 4.612, 20.744], [6.938, 4.588, 22.891], [1.67, 3.187, 15.302], [8.948, 5.662, 19.999], [7.956, 0.432, 16.226], [4.41, 1.086, 22.696], [7.26, 6.336, 24.71], [4.45, 9.837, 24.654], [9.354, 3.024, 17.755], [7.362, 1.248, 20.64], [8.405, 1.087, 24.278], [3.839, 4.804, 19.484], [4.45, 6.334, 24.65], [8.41, 8.085, 24.281], [1.693, 8.086, 22.89], [3.156, 4.584, 24.28], [7.257, 2.838, 24.708], [6.94, 8.085, 22.892], [5.82, 2.837, 23.18], [7.259, 9.835, 24.707], [10.476, 9.839, 18.986], [1.045, 5.66, 16.888], [5.821, 9.835, 23.181], [6.185, 2.861, 21.122], [3.55, 2.451, 20.17], [0.571, 2.837, 23.177], [1.838, 6.277, 21.12], [8.408, 4.587, 24.28], [1.685, 1.086, 22.89], [10.236, 2.565, 19.477], [0.573, 6.337, 23.181], [8.677, 2.911, 20.658], [5.531, 4.633, 15.392], [4.415, 8.092, 22.699], [4.447, 2.836, 24.649], [5.017, 1.773, 16.834], [8.556, 4.101, 16.488], [6.305, 0.3, 17.125], [9.761, 3.99, 15.063], [3.172, 2.246, 15.974], [2.109, 9.92, 13.868], [1.083, 2.78, 21.165], [8.777, 5.76, 17.3], [7.493, 5.599, 15.034], [4.31, 10.115, 17.996], [2.659, 0.278, 16.049], [2.295, 5.554, 14.012], [3.184, 3.783, 12.299], [0.403, 7.786, 19.54], [9.495, 9.748, 16.093], [0.81, 4.433, 19.305], [5.683, 9.588, 15.69], [0.927, 4.971, 15.232], [8.383, 8.523, 14.751], [6.292, 1.465, 18.91], [1.142, 1.15, 19.261], [3.48, 8.847, 14.134], [5.034, 6.492, 14.689], [3.999, 7.565, 19.646], [10.308, 6.446, 14.407], [1.931, 9.364, 18.5], [4.749, 7.968, 15.773], [8.549, 6.813, 14.147]]}, "run_times": ["melt and quench of 2 cells with the learned potential PET-MAD, 64 runs (172 atoms): 2,566 to 5,999 s each on 4 vCPUs (AMD EPYC, Intel Xeon).", "r²SCAN relaxation, 128 runs (172 atoms): 135 to 1,030 s each on 16 vCPUs (AMD EPYC, Intel Xeon).", "HSE06 single point, 4 runs (172 atoms): 442 to 1,088 s each on 16 vCPUs (AMD EPYC, Intel Xeon)."]}